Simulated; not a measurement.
{"formula": "Mg4Sb2O9", "space_group": "P-1", "property": "relaxed structure and formation energy", "method": {"name": "r²SCAN", "program": "dft", "known_error": "On oxides and halides in our tests, it missed measured formation enthalpies by 0.07 eV per atom and volumes by 1% on average. Its competing phases and elements may have used any of our builds. Put on one zero, their energies agreed within 0.13 meV per atom in nine of ten, but about one magnetic run in fifty ended in another state."}, "notes": ["A learned potential took the relaxation's first steps, and DFT finished it. No distortion of lower symmetry was looked for, except any that an order of spins or orbitals brings, so the crystal may be unstable against one.", "The values with spin–orbit coupling rest on a further run, with no atom moved. All the others leave it out.", "The hull is built from a list of measured and predicted phases of these elements, in the same method. Most of those were relaxed by a learned potential and then loosely by DFT, which in a few left the potential's cell as it was.", "A label such as Mg1 counts that element's sites, in the structure's order.", "The formation energy is relative to hcp Mg, rhombohedral Sb and O₂ molecules.", "The relaxed crystal is itself among the listed phases, one from the Materials Project.", "The gap in r²SCAN is typically 20 to 30% too narrow, by our tests."], "values": {"formation_energy_eV_per_atom": -2.36, "energy_above_hull_meV_per_atom": 15, "cohesive_energy_eV_per_atom": 4.86, "band_gap_eV": 3.15, "gap_is_direct": false, "least_direct_gap_eV": 3.25, "density_g_per_cm3": 4.94, "volume_Å3_per_atom": 10.86, "magnetic_order": "none", "formation_energy_with_spin_orbit_eV_per_atom": -2.355, "band_gap_with_spin_orbit_eV": 3.15, "least_direct_gap_with_spin_orbit_eV": 3.25, "dimensions_of_bonding": 3, "is_polar": false, "nearest_neighbours_Å": {"Sb–O": 1.9, "Mg–O": 1.98}, "neighbours": {"Mg1, Mg2 and Mg4": "6 O at 2.00 to 2.23 Å [MgO₆ octahedron, uneven bonds, angles 76 to 106°]", "Mg3": "6 O at 1.98 to 2.42 Å [MgO₆ octahedron, uneven bonds, angles 71 to 111°]", "Sb1 and Sb2": "6 O at 1.90 to 2.12 Å [SbO₆ octahedron, uneven bonds, angles 80 to 103°]", "O1, O2, O4, O5 and O6": "1 Sb at 1.90 to 2.00 Å and 3 Mg at 2.01 to 2.23 Å", "O3 and O7": "2 Sb at 1.99 to 2.12 Å and 2 Mg at 2.11 to 2.27 Å", "O8": "2 Sb at 2.01 and 2.06 Å and 2 Mg at 2.08 and 2.42 Å", "O9": "3 Mg (1 at 1.98, 1 at 2.00 and 1 at 2.14 Å) and 1 Sb at 2.00 Å"}, "shortest_distances_of_other_pairs_Å": {"Mg–Sb": 2.84, "Mg–Mg": 2.91, "Sb–Sb": 3.13}, "lowest_mixture_of_other_formulas": [{"formula": "MgSb2O6", "space_group": "P4_2/mnm", "share_of_atoms": 0.6, "formation_energy_eV_per_atom": -1.954, "structure_is_from": "the Materials Project"}, {"formula": "MgO", "space_group": "Fm-3m", "share_of_atoms": 0.4, "formation_energy_eV_per_atom": -2.973, "structure_is_from": "the Materials Project"}], "energy_above_that_mixture_meV_per_atom": 2}, "structure": {"cell": {"a": 5.179, "b": 5.568, "c": 11.711, "alpha": 98.15, "beta": 102.75, "gamma": 90.71}, "sites": [["Mg", "2i", 0.0365, 0.3438, 0.0966], ["Mg", "2i", 0.1178, 0.8306, 0.2298], ["Mg", "2i", 0.2753, 0.0156, 0.5792], ["Mg", "2i", 0.3863, 0.6708, 0.7673], ["Sb", "2i", 0.2143, 0.5306, 0.4267], ["Sb", "2i", 0.4427, 0.1502, 0.8937], ["O", "2i", 0.0749, 0.8485, 0.4037], ["O", "2i", 0.127, 0.9188, 0.8345], ["O", "2i", 0.139, 0.6353, 0.596], ["O", "2i", 0.2089, 0.6817, 0.0672], ["O", "2i", 0.2241, 0.4059, 0.8336], ["O", "2i", 0.2813, 0.477, 0.272], ["O", "2i", 0.3778, 0.1728, 0.058], ["O", "2i", 0.4362, 0.2712, 0.4974], ["O", "2i", 0.4843, 0.9827, 0.2634]], "relaxed_in": "r²SCAN", "before_relaxation": {"source": "a calculated one from the Materials Project", "space_group": "P-1", "cell": {"a": 5.179, "b": 5.563, "c": 11.707, "alpha": 98.16, "beta": 102.74, "gamma": 90.74}, "sites": [["Mg", "2i", 0.037, 0.3436, 0.0967], ["Mg", "2i", 0.1167, 0.8299, 0.2301], ["Mg", "2i", 0.2752, 0.0159, 0.5797], ["Mg", "2i", 0.3882, 0.6704, 0.7672], ["Sb", "2i", 0.2144, 0.5306, 0.427], ["Sb", "2i", 0.4434, 0.1498, 0.8938], ["O", "2i", 0.0749, 0.8488, 0.4038], ["O", "2i", 0.1275, 0.9187, 0.8342], ["O", "2i", 0.1397, 0.6351, 0.5958], ["O", "2i", 0.2081, 0.6813, 0.0672], ["O", "2i", 0.2248, 0.4062, 0.8336], ["O", "2i", 0.2803, 0.4771, 0.2719], ["O", "2i", 0.3778, 0.172, 0.058], ["O", "2i", 0.4362, 0.2713, 0.4975], ["O", "2i", 0.4831, 0.983, 0.2633]]}}, "notes_on_the_results": {"notes": ["Through its 6 O, each Mg shares faces with 0 to 1 Mg and 0 to 1 Sb, edges with 0 to 3 Mg and 0 to 3 Sb, and corners with 2 to 9 Mg (Mg–O–Mg 111 to 139°) and 0 to 7 Sb. Through its 6 O, Sb1 shares a face with 1 Mg, edges with 1 Mg and 2 Sb, and corners with 9 Mg. Through its 6 O, Sb2 shares a face with 1 Mg, edges with 2 Mg and 1 Sb, and corners with 9 Mg.", "The crystal lies 15 meV per atom above another structure of this formula, one from Alexandria in space group P-3c1. That structure has a formation energy of −2.375 eV per atom and 10.8 Å³ per atom, and is listed with 30 atoms in its primitive cell. On its own mesh of k-points, that structure's gap is 3.7 eV in r²SCAN.", "No moments survive from a start with parallel spins.", "The band gap is indirect, from a point near k = (0.31, 0.01, −0.56) to Γ. The least direct gap lies at Γ. Here k is in the reciprocal axes of the conventional cell."]}, "run_times": {"relaxation_and_ground_state": ["The learned potential PET-MAD, first guess at the structure, which DFT may not use (30 atoms): 14 s on 4 vCPUs (AMD EPYC).", "r²SCAN single point, 2 runs (30 atoms): 36 s (140 k-points) and 60 s (32 k-points, spin-polarised) on 4 vCPUs.", "r²SCAN relaxation (30 atoms, 32 k-points, 7 steps): 66 s on 4 vCPUs (Intel Xeon Platinum 8259CL).", "r²SCAN single point with band energies, 2 runs (30 atoms, 32 k-points): 9 s (bands at 22 k-points) and 15 s (bands at 134 k-points) on 16 vCPUs (AMD EPYC).", "r²SCAN single point (30 atoms, 24 k-points): 29 s on 4 vCPUs (Intel Xeon).", "r²SCAN+SOC single point with band energies (30 atoms, 24 k-points, bands at 12 k-points): 20 s on 16 vCPUs (AMD EPYC).", "Together these used 25 vCPU-minutes."]}}